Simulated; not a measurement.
{"material": "monolayer BiOCl on NbS₂", "family": "contacts to monolayer semiconductors", "design": {"channel": "BiOCl", "contact": "NbS2", "face": null}, "system": "monolayer BiOCl on NbS₂", "channel": "BiOCl", "contact": "NbS₂", "contact_structure": "2H", "contact_face": "(0001)", "method": "One unstrained sheet on a slab of the contact, relaxed in r²SCAN+rVV10 by our DFT code, with 0.1 eV of Gaussian smearing, from a structure that the learned potential PET-MAD had chosen and relaxed. The Fermi level and the electrostatic potential are from r²SCAN+rVV10 single points in our DFT code. The work of separation is from r²SCAN+rVV10 single points on the whole and its two parts, in our DFT code. The free sheet's HSE06 band edges, from our DFT code, with spin–orbit shifts from HSE06 runs with and without the coupling in our DFT code, are placed by the electrostatic potential at the sheet's innermost atoms. The values are the cells' weighted mean. The check against measurements used spin–orbit shifts from r²SCAN+rVV10 in VASP, and wasn't repeated with the shifts that are used here.", "check_against_measurements": {"summary": "Against published spectra of 18 monolayers on clean conductors (such as those of Bruix et al.), hole barriers were 0.20 eV off (root mean square, and 0.64 at worst), and the change from one channel to another 0.13 eV off, while three monolayer transistors' electron barriers (Xing et al. and Liu et al.) were 0.16 to 0.63 eV under the calculated ones. The change from one contact to another is much less sure: in those spectra it was 0.23 eV off, no better than predicting no change (0.20), and in devices, mostly of thicker flakes that were calculated as one sheet, it was 0.34 eV off against 0.42, a gain that rests on one laboratory's series, with only 5 of 14 large calculated changes measured at half their size or more. One more measured contact gave no result, as its relaxation didn't settle. A later comparison, with one spectrum each of MoSSe, WSSe, PtTe₂, phosphorene, arsenene and PbI₂ (such as that of Sakano et al.), was worse: their hole barriers were 0.38 eV off (0.73 for phosphorene), and a change of channel 0.41 eV, against 0.73 for predicting none. Beyond those, only the dichalcogenides of Mo and W, PtSe₂, InSe and GaSe were compared. The other properties, the metallic compounds and most of the other contacts weren't.", "properties": {"electron barrier": {"bar": "missed, with an error of 0.23 eV in a change of contact in spectra, against 0.20 for predicting no change, though it met the bar in devices and, over all the spectra, for a change of channel", "least_change_taken_as_resolved": "0.45 eV"}, "hole barrier": {"bar": "missed, with an error of 0.23 eV in a change of contact in spectra, against 0.20 for predicting no change, though it met the bar in devices and, over all the spectra, for a change of channel", "least_change_taken_as_resolved": "0.45 eV"}}, "failed": {"a barrier's change between two contacts, against spectra": "an error in a change of 0.23 eV, against a bar of 0.40 and 0.20 for predicting no change, though it beat that against devices"}}, "limits": "This is an ideal, clean and static contact to an undoped sheet, unlike a metal that is evaporated straight onto one. The free sheet's edges are moved rigidly, which leaves out the contact's screening of the gap and the mixing of their states. Barriers read from transistors can be far lower. Only pure Fe, Co and Ni have spin, and no charge density wave is looked for, though a contact's free top layer can relax into one. The sheet can shift one thin slab's work function by up to about 0.3 eV.", "definitions": "The electron barrier is the sheet's conduction edge less the Fermi level, and the hole barrier the Fermi level less its valence edge. The spacing is between the two facing planes of atoms. The work of separation parts the two without letting either relax.", "free_sheet": {"structure": "matlockite type", "lattice_A": [3.851, 3.851], "ionisation_energy_eV": 8.152, "electron_affinity_eV": 4.731}, "values": {"electron_barrier_eV": 1.449, "hole_barrier_eV": 1.972, "work_function_of_slab_underside_eV": 6.28, "vacuum_level_change_on_adding_sheet_eV": -0.071, "rigid_work_of_separation_J_per_m2": 0.231, "spacing_between_outer_planes_A": 3.218}, "cells": [{"contact_thickness": "2 layers", "contact_strains": [0.0317, -0.0072], "area_A2": 148.34, "weight": 0.548, "values": {"electron_barrier_eV": 1.482, "hole_barrier_eV": 1.939, "work_function_of_slab_underside_eV": 6.304, "vacuum_level_change_on_adding_sheet_eV": -0.063, "rigid_work_of_separation_J_per_m2": 0.228, "spacing_between_outer_planes_A": 3.223}, "largest_force_eV_per_A": 0.029, "structure_from_learned_potential": {"cell_A": [[3.851, 11.554, 0.0], [-11.554, 3.851, 0.0], [0.0, 0.0, 31.701]], "symbols": ["Bi", "Cl", "Bi", "O", "O", "Cl", "Bi", "Cl", "Bi", "O", "O", "Cl", "Bi", "Cl", "Bi", "O", "O", "Cl", "Bi", "Cl", "Bi", "O", "O", "Cl", "Bi", "Cl", "Bi", "O", "O", "Cl", "Bi", "Cl", "Bi", "O", "O", "Cl", "Bi", "Cl", "Bi", "O", "O", "Cl", "Bi", "Cl", "Bi", "O", "O", "Cl", "Bi", "Cl", "Bi", "O", "O", "Cl", "Bi", "Cl", "Bi", "O", "O", "Cl", "S", "S", "S", "S", "S", "S", "S", "S", "S", "S", "S", "S", "S", "S", "S", "Nb", "Nb", "Nb", "Nb", "Nb", "Nb", "Nb", "Nb", "Nb", "Nb", "Nb", "Nb", "Nb", "Nb", "Nb", "S", "S", "S", "S", "S", "S", "S", "S", "S", "S", "S", "S", "S", "S", "S", "S", "S", "S", "S", "S", "S", "S", "S", "S", "S", "S", "S", "S", "S", "S", "Nb", "Nb", "Nb", "Nb", "Nb", "Nb", "Nb", "Nb", "Nb", "Nb", "Nb", "Nb", "Nb", "Nb", "Nb", "S", "S", "S", "S", "S", "S", "S", "S", "S", "S", "S", "S", "S", "S", "S"], "positions_A": [[-16.481, 13.719, 23.292], [-14.554, 15.639, 24.697], [-14.552, 15.636, 20.754], [-16.482, 15.638, 22.027], [-14.554, 13.714, 22.028], [-16.474, 13.686, 19.407], [-16.481, 17.565, 23.286], [-14.556, 19.488, 24.7], [-14.549, 19.488, 20.754], [-16.481, 19.493, 22.026], [-14.551, 17.566, 22.024], [-16.485, 17.576, 19.416], [-16.482, 21.41, 23.291], [-14.556, 23.343, 24.701], [-14.564, 23.344, 20.761], [-16.483, 23.345, 22.029], [-14.555, 21.417, 22.027], [-16.494, 21.45, 19.393], [-12.625, 13.714, 23.287], [-10.703, 15.638, 24.694], [-10.708, 15.638, 20.731], [-12.628, 15.638, 22.018], [-10.704, 13.715, 22.016], [-12.632, 13.714, 19.368], [-12.625, 17.564, 23.288], [-10.702, 19.486, 24.696], [-10.707, 19.496, 20.751], [-12.63, 19.49, 22.026], [-10.705, 17.562, 22.018], [-12.626, 17.553, 19.365], [-12.63, 21.421, 23.296], [-10.702, 23.343, 24.699], [-10.707, 23.342, 20.756], [-12.631, 23.341, 22.031], [-10.705, 21.415, 22.029], [-12.619, 21.385, 19.383], [-8.781, 9.861, 23.295], [-6.853, 11.79, 24.698], [-6.864, 11.789, 20.753], [-8.779, 11.788, 22.021], [-6.857, 9.864, 22.027], [-8.787, 9.881, 19.361], [-8.783, 13.716, 23.285], [-6.854, 15.639, 24.695], [-6.859, 15.638, 20.749], [-8.781, 15.639, 22.015], [-6.858, 13.714, 22.022], [-8.78, 13.713, 19.345], [-8.782, 17.563, 23.286], [-6.854, 19.49, 24.697], [-6.858, 19.486, 20.752], [-8.779, 19.491, 22.026], [-6.855, 17.566, 22.025], [-8.776, 17.562, 19.361], [-8.778, 21.416, 23.293], [-6.851, 23.344, 24.696], [-6.857, 23.334, 20.748], [-8.779, 23.34, 22.026], [-6.853, 21.418, 22.026], [-8.78, 21.416, 19.373], [0.801, 9.976, 16.284], [0.563, 6.638, 16.285], [0.318, 3.298, 16.273], [0.069, -0.044, 16.26], [-2.05, 11.773, 16.246], [-2.307, 8.426, 16.267], [-2.56, 5.081, 16.28], [-2.808, 1.744, 16.285], [-4.821, 13.566, 16.149], [-5.095, 10.249, 16.155], [-5.368, 6.915, 16.181], [-5.642, 3.571, 16.226], [-7.888, 12.015, 16.242], [-8.14, 8.667, 16.212], [-8.406, 5.335, 16.166], [-1.155, 10.039, 14.736], [-1.409, 6.7, 14.752], [-1.662, 3.362, 14.753], [1.938, 11.584, 14.747], [-3.966, 11.842, 14.617], [-4.226, 8.506, 14.65], [-4.489, 5.166, 14.689], [-4.75, 1.828, 14.72], [-6.808, 13.642, 14.674], [-7.065, 10.298, 14.652], [-7.313, 6.96, 14.624], [-7.563, 3.622, 14.612], [1.681, 8.253, 14.741], [1.424, 4.916, 14.725], [-10.396, 5.428, 14.695], [0.815, 9.971, 13.197], [0.551, 6.64, 13.196], [0.286, 3.307, 13.181], [0.021, -0.034, 13.163], [-1.976, 11.754, 13.152], [-2.238, 8.416, 13.173], [-2.503, 5.083, 13.19], [-2.771, 1.749, 13.197], [-4.859, 13.559, 13.083], [-5.102, 10.216, 13.09], [-5.336, 6.875, 13.107], [-5.578, 3.538, 13.133], [-7.945, 12.031, 13.146], [-8.204, 8.69, 13.12], [-8.459, 5.347, 13.093], [-0.342, 8.388, 10.089], [-0.599, 5.05, 10.089], [-0.856, 1.712, 10.089], [2.739, 9.928, 10.089], [-3.167, 10.185, 10.089], [-3.424, 6.847, 10.089], [-3.68, 3.509, 10.089], [-0.086, 11.726, 10.089], [-5.991, 11.982, 10.089], [-6.248, 8.644, 10.089], [-6.505, 5.306, 10.089], [-2.91, 13.523, 10.089], [-9.072, 10.442, 10.089], [-9.329, 7.104, 10.089], [-9.586, 3.766, 10.089], [-1.198, 10.099, 8.55], [-1.455, 6.762, 8.55], [-1.712, 3.424, 8.55], [1.883, 11.64, 8.55], [-4.023, 11.897, 8.55], [-4.279, 8.559, 8.55], [-4.536, 5.221, 8.55], [-4.793, 1.883, 8.55], [-6.847, 13.694, 8.55], [-7.104, 10.356, 8.55], [-7.361, 7.018, 8.55], [-7.617, 3.68, 8.55], [1.626, 8.302, 8.55], [1.369, 4.964, 8.55], [-10.442, 5.478, 8.55], [-0.342, 8.388, 7.0], [-0.599, 5.05, 7.0], [-0.856, 1.712, 7.0], [2.739, 9.928, 7.0], [-3.167, 10.185, 7.0], [-3.424, 6.847, 7.0], [-3.68, 3.509, 7.0], [-0.086, 11.726, 7.0], [-5.991, 11.982, 7.0], [-6.248, 8.644, 7.0], [-6.505, 5.306, 7.0], [-2.91, 13.523, 7.0], [-9.072, 10.442, 7.0], [-9.329, 7.104, 7.0], [-9.586, 3.766, 7.0]]}, "structure_after_dft": {"cell_A": [[3.851, 11.554, 0.0], [-11.554, 3.851, 0.0], [0.0, 0.0, 31.701]], "symbols": ["Bi", "Cl", "Bi", "O", "O", "Cl", "Bi", "Cl", "Bi", "O", "O", "Cl", "Bi", "Cl", "Bi", "O", "O", "Cl", "Bi", "Cl", "Bi", "O", "O", "Cl", "Bi", "Cl", "Bi", "O", "O", "Cl", "Bi", "Cl", "Bi", "O", "O", "Cl", "Bi", "Cl", "Bi", "O", "O", "Cl", "Bi", "Cl", "Bi", "O", "O", "Cl", "Bi", "Cl", "Bi", "O", "O", "Cl", "Bi", "Cl", "Bi", "O", "O", "Cl", "S", "S", "S", "S", "S", "S", "S", "S", "S", "S", "S", "S", "S", "S", "S", "Nb", "Nb", "Nb", "Nb", "Nb", "Nb", "Nb", "Nb", "Nb", "Nb", "Nb", "Nb", "Nb", "Nb", "Nb", "S", "S", "S", "S", "S", "S", "S", "S", "S", "S", "S", "S", "S", "S", "S", "S", "S", "S", "S", "S", "S", "S", "S", "S", "S", "S", "S", "S", "S", "S", "Nb", "Nb", "Nb", "Nb", "Nb", "Nb", "Nb", "Nb", "Nb", "Nb", "Nb", "Nb", "Nb", "Nb", "Nb", "S", "S", "S", "S", "S", "S", "S", "S", "S", "S", "S", "S", "S", "S", "S"], "positions_A": [[-16.483, 13.712, 23.289], [-14.558, 15.636, 24.674], [-14.552, 15.635, 20.76], [-16.484, 15.636, 22.026], [-14.555, 13.71, 22.024], [-16.476, 13.693, 19.412], [-16.484, 17.562, 23.289], [-14.559, 19.488, 24.674], [-14.554, 19.487, 20.764], [-16.485, 19.491, 22.025], [-14.555, 17.563, 22.025], [-16.488, 17.57, 19.417], [-16.486, 21.413, 23.289], [-14.558, 23.34, 24.674], [-14.56, 23.341, 20.763], [-16.485, 23.344, 22.023], [-14.558, 21.414, 22.024], [-16.497, 21.44, 19.398], [-12.629, 13.709, 23.288], [-10.706, 15.637, 24.676], [-10.707, 15.638, 20.749], [-12.631, 15.636, 22.021], [-10.706, 13.712, 22.019], [-12.636, 13.714, 19.372], [-12.629, 17.562, 23.289], [-10.705, 19.486, 24.675], [-10.706, 19.489, 20.752], [-12.631, 19.486, 22.023], [-10.706, 17.56, 22.02], [-12.629, 17.551, 19.374], [-12.63, 21.415, 23.29], [-10.706, 23.338, 24.674], [-10.703, 23.339, 20.756], [-12.632, 23.337, 22.025], [-10.705, 21.411, 22.022], [-12.621, 21.389, 19.391], [-8.784, 9.86, 23.289], [-6.855, 11.786, 24.674], [-6.86, 11.788, 20.762], [-8.782, 11.788, 22.021], [-6.858, 9.859, 22.024], [-8.791, 9.88, 19.376], [-8.784, 13.713, 23.288], [-6.856, 15.638, 24.674], [-6.86, 15.639, 20.757], [-8.782, 15.637, 22.02], [-6.859, 13.712, 22.024], [-8.78, 13.713, 19.364], [-8.783, 17.564, 23.286], [-6.856, 19.49, 24.675], [-6.856, 19.489, 20.753], [-8.781, 19.488, 22.021], [-6.857, 17.565, 22.023], [-8.778, 17.557, 19.369], [-8.78, 21.414, 23.286], [-6.856, 23.342, 24.676], [-6.855, 23.34, 20.75], [-8.78, 23.34, 22.021], [-6.856, 21.417, 22.021], [-8.782, 21.416, 19.374], [0.8, 9.975, 16.191], [0.557, 6.64, 16.194], [0.309, 3.3, 16.191], [0.056, -0.042, 16.184], [-2.038, 11.774, 16.17], [-2.298, 8.429, 16.183], [-2.553, 5.089, 16.188], [-2.806, 1.754, 16.19], [-4.837, 13.563, 16.102], [-5.104, 10.243, 16.107], [-5.367, 6.909, 16.128], [-5.632, 3.566, 16.152], [-7.904, 12.016, 16.17], [-8.159, 8.668, 16.151], [-8.423, 5.331, 16.119], [-1.158, 10.037, 14.643], [-1.408, 6.699, 14.654], [-1.66, 3.361, 14.656], [1.937, 11.581, 14.653], [-3.967, 11.833, 14.57], [-4.227, 8.5, 14.59], [-4.492, 5.159, 14.612], [-4.753, 1.824, 14.63], [-6.818, 13.635, 14.608], [-7.075, 10.292, 14.594], [-7.32, 6.95, 14.579], [-7.566, 3.612, 14.566], [1.677, 8.244, 14.646], [1.415, 4.91, 14.639], [-10.407, 5.422, 14.621], [0.808, 9.978, 13.115], [0.548, 6.643, 13.111], [0.286, 3.309, 13.102], [0.025, -0.034, 13.09], [-1.994, 11.764, 13.079], [-2.255, 8.424, 13.095], [-2.519, 5.091, 13.108], [-2.782, 1.756, 13.114], [-4.863, 13.561, 13.043], [-5.111, 10.224, 13.047], [-5.351, 6.888, 13.057], [-5.595, 3.55, 13.065], [-7.94, 12.029, 13.077], [-8.2, 8.685, 13.066], [-8.459, 5.345, 13.05], [-0.342, 8.388, 10.156], [-0.599, 5.05, 10.156], [-0.856, 1.712, 10.156], [2.739, 9.928, 10.156], [-3.167, 10.185, 10.156], [-3.424, 6.847, 10.156], [-3.68, 3.509, 10.156], [-0.086, 11.726, 10.156], [-5.991, 11.982, 10.156], [-6.248, 8.644, 10.156], [-6.505, 5.306, 10.156], [-2.91, 13.523, 10.156], [-9.072, 10.442, 10.156], [-9.329, 7.104, 10.156], [-9.586, 3.766, 10.156], [-1.198, 10.099, 8.621], [-1.455, 6.762, 8.621], [-1.712, 3.424, 8.621], [1.883, 11.64, 8.621], [-4.023, 11.897, 8.621], [-4.279, 8.559, 8.621], [-4.536, 5.221, 8.621], [-4.793, 1.883, 8.621], [-6.847, 13.694, 8.621], [-7.104, 10.356, 8.621], [-7.361, 7.018, 8.621], [-7.617, 3.68, 8.621], [1.626, 8.302, 8.621], [1.369, 4.964, 8.621], [-10.442, 5.478, 8.621], [-0.342, 8.388, 7.073], [-0.599, 5.05, 7.073], [-0.856, 1.712, 7.073], [2.739, 9.928, 7.073], [-3.167, 10.185, 7.073], [-3.424, 6.847, 7.073], [-3.68, 3.509, 7.073], [-0.086, 11.726, 7.073], [-5.991, 11.982, 7.073], [-6.248, 8.644, 7.073], [-6.505, 5.306, 7.073], [-2.91, 13.523, 7.073], [-9.072, 10.442, 7.073], [-9.329, 7.104, 7.073], [-9.586, 3.766, 7.073]]}}, {"contact_thickness": "2 layers", "contact_strains": [-0.0042, -0.0255], "area_A2": 178.01, "weight": 0.452, "values": {"electron_barrier_eV": 1.409, "hole_barrier_eV": 2.012, "work_function_of_slab_underside_eV": 6.251, "vacuum_level_change_on_adding_sheet_eV": -0.081, "rigid_work_of_separation_J_per_m2": 0.236, "spacing_between_outer_planes_A": 3.212}, "largest_force_eV_per_A": 0.03, "structure_from_learned_potential": {"cell_A": [[3.851, 7.703, 0.0], [-19.257, 7.703, 0.0], [0.0, 0.0, 31.835]], "symbols": ["Bi", "Cl", "Bi", "O", "O", "Cl", "Bi", "Cl", "Bi", "O", "O", "Cl", "Bi", "Cl", "Bi", "O", "O", "Cl", "Bi", "Cl", "Bi", "O", "O", "Cl", "Bi", "Cl", "Bi", "O", "O", "Cl", "Bi", "Cl", "Bi", "O", "O", "Cl", "Bi", "Cl", "Bi", "O", "O", "Cl", "Bi", "Cl", "Bi", "O", "O", "Cl", "Bi", "Cl", "Bi", "O", "O", "Cl", "Bi", "Cl", "Bi", "O", "O", "Cl", "Bi", "Cl", "Bi", "O", "O", "Cl", "Bi", "Cl", "Bi", "O", "O", "Cl", "S", "S", "S", "S", "S", "S", "S", "S", "S", "S", "S", "S", "S", "S", "S", "S", "S", "S", "S", "Nb", "Nb", "Nb", "Nb", "Nb", "Nb", "Nb", "Nb", "Nb", "Nb", "Nb", "Nb", "Nb", "Nb", "Nb", "Nb", "Nb", "Nb", "Nb", "S", "S", "S", "S", "S", "S", "S", "S", "S", "S", "S", "S", "S", "S", "S", "S", "S", "S", "S", "S", "S", "S", "S", "S", "S", "S", "S", "S", "S", "S", "S", "S", "S", "S", "S", "S", "S", "S", "Nb", "Nb", "Nb", "Nb", "Nb", "Nb", "Nb", "Nb", "Nb", "Nb", "Nb", "Nb", "Nb", "Nb", "Nb", "Nb", "Nb", "Nb", "Nb", "S", "S", "S", "S", "S", "S", "S", "S", "S", "S", "S", "S", "S", "S", "S", "S", "S", "S", "S"], "positions_A": [[-18.132, 14.695, 23.409], [-16.213, 16.626, 24.825], [-16.2, 16.605, 20.878], [-18.127, 16.623, 22.14], [-16.198, 14.698, 22.156], [-18.098, 14.719, 19.524], [-18.13, 18.545, 23.404], [-16.211, 20.477, 24.816], [-16.212, 20.464, 20.868], [-18.128, 20.471, 22.131], [-16.202, 18.55, 22.143], [-18.114, 18.57, 19.491], [-14.278, 14.695, 23.429], [-12.352, 16.616, 24.835], [-12.355, 16.615, 20.887], [-14.276, 16.617, 22.161], [-12.355, 14.689, 22.164], [-14.259, 14.685, 19.51], [-14.281, 18.55, 23.418], [-12.36, 20.475, 24.832], [-12.349, 20.458, 20.886], [-14.277, 20.472, 22.151], [-12.35, 18.546, 22.164], [-14.238, 18.544, 19.526], [-10.424, 10.837, 23.411], [-8.493, 12.754, 24.818], [-8.501, 12.766, 20.869], [-10.428, 12.76, 22.152], [-8.502, 10.835, 22.137], [-10.456, 10.805, 19.525], [-10.424, 14.684, 23.42], [-8.492, 16.606, 24.826], [-8.512, 16.624, 20.883], [-10.428, 16.616, 22.163], [-8.503, 14.684, 22.145], [-10.461, 14.683, 19.525], [-10.426, 18.54, 23.43], [-8.493, 20.461, 24.833], [-8.51, 20.475, 20.887], [-10.427, 20.468, 22.166], [-8.506, 18.537, 22.158], [-10.441, 18.548, 19.511], [-6.571, 10.834, 23.397], [-4.645, 12.76, 24.806], [-4.657, 12.769, 20.859], [-6.578, 12.762, 22.133], [-4.651, 10.838, 22.125], [-6.578, 10.842, 19.482], [-6.575, 14.689, 23.407], [-4.642, 16.61, 24.811], [-4.656, 16.617, 20.864], [-6.578, 16.61, 22.143], [-4.652, 14.69, 22.133], [-6.589, 14.663, 19.492], [-2.728, 6.994, 23.396], [-0.803, 8.919, 24.81], [-0.8, 8.911, 20.862], [-2.725, 8.914, 22.124], [-0.798, 6.993, 22.135], [-2.72, 6.982, 19.475], [-2.727, 10.841, 23.392], [-0.8, 12.768, 24.806], [-0.8, 12.76, 20.857], [-2.724, 12.765, 22.129], [-0.797, 10.842, 22.131], [-2.726, 10.828, 19.482], [-2.72, 14.691, 23.393], [-0.797, 16.616, 24.807], [-0.803, 16.616, 20.84], [-2.723, 16.616, 22.126], [-0.797, 14.693, 22.125], [-2.723, 14.695, 19.488], [0.805, 6.495, 16.29], [0.378, 3.27, 16.307], [-0.034, 0.034, 16.359], [-1.795, 8.526, 16.372], [-2.2, 5.272, 16.349], [-2.623, 2.027, 16.3], [-4.48, 10.552, 16.413], [-4.86, 7.317, 16.412], [-5.247, 4.068, 16.396], [-7.537, 9.351, 16.375], [-7.942, 6.098, 16.4], [-10.113, 11.393, 16.28], [-10.544, 8.158, 16.296], [-10.973, 4.906, 16.347], [-12.756, 13.383, 16.383], [-13.145, 10.136, 16.342], [-13.545, 6.913, 16.29], [-15.836, 12.186, 16.387], [-16.223, 8.932, 16.397], [-1.089, 6.78, 14.755], [-1.493, 3.531, 14.727], [1.963, 7.984, 14.726], [-3.703, 8.811, 14.841], [-4.11, 5.572, 14.824], [-4.527, 2.326, 14.78], [-6.346, 10.835, 14.819], [-6.749, 7.589, 14.846], [-7.152, 4.346, 14.856], [-9.379, 9.626, 14.725], [-9.792, 6.378, 14.774], [-12.025, 11.65, 14.762], [-12.422, 8.41, 14.713], [-8.969, 12.87, 14.703], [-14.652, 13.676, 14.829], [-15.06, 10.435, 14.828], [-15.471, 7.193, 14.801], [1.562, 4.742, 14.747], [-18.099, 9.206, 14.793], [0.794, 6.485, 13.166], [0.409, 3.236, 13.181], [0.023, 0.0, 13.214], [-1.85, 8.546, 13.22], [-2.263, 5.295, 13.195], [-2.661, 2.034, 13.168], [-4.443, 10.565, 13.269], [-4.865, 7.328, 13.266], [-5.284, 4.094, 13.25], [-7.461, 9.327, 13.229], [-7.876, 6.094, 13.258], [-10.151, 11.367, 13.155], [-10.53, 8.112, 13.162], [-10.914, 4.863, 13.195], [-12.78, 13.416, 13.231], [-13.203, 10.174, 13.197], [-13.61, 6.919, 13.165], [-15.786, 12.181, 13.236], [-16.206, 8.951, 13.242], [-0.338, 5.0, 10.144], [-0.743, 1.757, 10.144], [2.703, 6.216, 10.144], [-2.973, 7.027, 10.144], [-3.378, 3.784, 10.144], [0.068, 8.244, 10.144], [-5.608, 9.054, 10.144], [-6.014, 5.811, 10.144], [-6.419, 2.568, 10.144], [-8.649, 7.838, 10.144], [-9.054, 4.595, 10.144], [-11.284, 9.865, 10.144], [-11.69, 6.622, 10.144], [-8.244, 11.081, 10.144], [-13.919, 11.892, 10.144], [-14.325, 8.649, 10.144], [-10.879, 13.108, 10.144], [-16.96, 10.676, 10.144], [-17.365, 7.433, 10.144], [-1.081, 6.757, 8.577], [-1.486, 3.514, 8.577], [1.96, 7.973, 8.577], [-3.716, 8.784, 8.577], [-4.122, 5.541, 8.577], [-4.527, 2.297, 8.577], [-6.352, 10.811, 8.577], [-6.757, 7.568, 8.577], [-7.162, 4.324, 8.577], [-9.392, 9.595, 8.577], [-9.798, 6.352, 8.577], [-12.027, 11.622, 8.577], [-12.433, 8.379, 8.577], [-8.987, 12.838, 8.577], [-14.663, 13.649, 8.577], [-15.068, 10.406, 8.577], [-15.474, 7.162, 8.577], [1.554, 4.73, 8.577], [-18.109, 9.19, 8.577], [-0.338, 5.0, 7.0], [-0.743, 1.757, 7.0], [2.703, 6.216, 7.0], [-2.973, 7.027, 7.0], [-3.378, 3.784, 7.0], [0.068, 8.244, 7.0], [-5.608, 9.054, 7.0], [-6.014, 5.811, 7.0], [-6.419, 2.568, 7.0], [-8.649, 7.838, 7.0], [-9.054, 4.595, 7.0], [-11.284, 9.865, 7.0], [-11.69, 6.622, 7.0], [-8.244, 11.081, 7.0], [-13.919, 11.892, 7.0], [-14.325, 8.649, 7.0], [-10.879, 13.108, 7.0], [-16.96, 10.676, 7.0], [-17.365, 7.433, 7.0]]}, "structure_after_dft": {"cell_A": [[3.851, 7.703, 0.0], [-19.257, 7.703, 0.0], [0.0, 0.0, 31.835]], "symbols": ["Bi", "Cl", "Bi", "O", "O", "Cl", "Bi", "Cl", "Bi", "O", "O", "Cl", "Bi", "Cl", "Bi", "O", "O", "Cl", "Bi", "Cl", "Bi", "O", "O", "Cl", "Bi", "Cl", "Bi", "O", "O", "Cl", "Bi", "Cl", "Bi", "O", "O", "Cl", "Bi", "Cl", "Bi", "O", "O", "Cl", "Bi", "Cl", "Bi", "O", "O", "Cl", "Bi", "Cl", "Bi", "O", "O", "Cl", "Bi", "Cl", "Bi", "O", "O", "Cl", "Bi", "Cl", "Bi", "O", "O", "Cl", "Bi", "Cl", "Bi", "O", "O", "Cl", "S", "S", "S", "S", "S", "S", "S", "S", "S", "S", "S", "S", "S", "S", "S", "S", "S", "S", "S", "Nb", "Nb", "Nb", "Nb", "Nb", "Nb", "Nb", "Nb", "Nb", "Nb", "Nb", "Nb", "Nb", "Nb", "Nb", "Nb", "Nb", "Nb", "Nb", "S", "S", "S", "S", "S", "S", "S", "S", "S", "S", "S", "S", "S", "S", "S", "S", "S", "S", "S", "S", "S", "S", "S", "S", "S", "S", "S", "S", "S", "S", "S", "S", "S", "S", "S", "S", "S", "S", "Nb", "Nb", "Nb", "Nb", "Nb", "Nb", "Nb", "Nb", "Nb", "Nb", "Nb", "Nb", "Nb", "Nb", "Nb", "Nb", "Nb", "Nb", "Nb", "S", "S", "S", "S", "S", "S", "S", "S", "S", "S", "S", "S", "S", "S", "S", "S", "S", "S", "S"], "positions_A": [[-18.131, 14.699, 23.403], [-16.213, 16.63, 24.795], [-16.197, 16.615, 20.882], [-18.126, 16.627, 22.134], [-16.198, 14.7, 22.148], [-18.1, 14.719, 19.522], [-18.132, 18.55, 23.395], [-16.211, 20.482, 24.786], [-16.201, 20.47, 20.872], [-18.127, 20.476, 22.122], [-16.2, 18.553, 22.139], [-18.119, 18.572, 19.491], [-14.279, 14.695, 23.42], [-12.352, 16.616, 24.804], [-12.353, 16.617, 20.884], [-14.277, 16.619, 22.155], [-12.357, 14.687, 22.154], [-14.262, 14.687, 19.505], [-14.278, 18.551, 23.413], [-12.36, 20.476, 24.802], [-12.345, 20.465, 20.884], [-14.276, 20.475, 22.145], [-12.35, 18.546, 22.155], [-14.241, 18.545, 19.522], [-10.426, 10.833, 23.4], [-8.495, 12.752, 24.783], [-8.505, 12.765, 20.868], [-10.431, 12.76, 22.142], [-8.504, 10.832, 22.124], [-10.459, 10.81, 19.514], [-10.427, 14.683, 23.411], [-8.492, 16.604, 24.792], [-8.509, 16.619, 20.878], [-10.429, 16.614, 22.153], [-8.506, 14.682, 22.135], [-10.467, 14.688, 19.518], [-10.427, 18.539, 23.419], [-8.493, 20.46, 24.8], [-8.51, 20.473, 20.882], [-10.427, 20.468, 22.157], [-8.508, 18.534, 22.146], [-10.447, 18.546, 19.504], [-6.574, 10.832, 23.384], [-4.646, 12.761, 24.77], [-4.655, 12.764, 20.846], [-6.579, 12.76, 22.119], [-4.651, 10.839, 22.113], [-6.578, 10.842, 19.474], [-6.574, 14.685, 23.392], [-4.644, 16.608, 24.774], [-4.654, 16.613, 20.855], [-6.58, 16.608, 22.13], [-4.653, 14.687, 22.117], [-6.589, 14.665, 19.486], [-2.727, 6.997, 23.386], [-0.804, 8.926, 24.777], [-0.795, 8.92, 20.858], [-2.722, 8.918, 22.114], [-0.796, 6.997, 22.128], [-2.721, 6.991, 19.47], [-2.726, 10.845, 23.379], [-0.804, 12.773, 24.771], [-0.794, 12.768, 20.846], [-2.724, 12.766, 22.111], [-0.796, 10.846, 22.119], [-2.719, 10.834, 19.471], [-2.723, 14.688, 23.378], [-0.8, 16.619, 24.769], [-0.798, 16.617, 20.843], [-2.726, 16.615, 22.112], [-0.796, 14.695, 22.114], [-2.722, 14.699, 19.476], [0.834, 6.521, 16.261], [0.43, 3.27, 16.253], [0.012, 0.064, 16.287], [-1.767, 8.543, 16.303], [-2.191, 5.295, 16.305], [-2.58, 2.058, 16.234], [-4.439, 10.563, 16.313], [-4.828, 7.337, 16.326], [-5.226, 4.101, 16.287], [-7.482, 9.364, 16.287], [-7.88, 6.133, 16.298], [-10.093, 11.416, 16.264], [-10.502, 8.163, 16.228], [-10.924, 4.908, 16.311], [-12.723, 13.414, 16.277], [-13.121, 10.181, 16.282], [-13.524, 6.912, 16.249], [-15.78, 12.199, 16.277], [-16.186, 8.955, 16.344], [-1.048, 6.776, 14.702], [-1.43, 3.616, 14.684], [1.996, 7.979, 14.682], [-3.654, 8.813, 14.74], [-4.059, 5.622, 14.731], [-4.508, 2.335, 14.714], [-6.307, 10.897, 14.726], [-6.685, 7.623, 14.741], [-7.158, 4.354, 14.743], [-9.343, 9.692, 14.689], [-9.766, 6.342, 14.71], [-11.962, 11.658, 14.7], [-12.43, 8.437, 14.683], [-8.909, 12.867, 14.675], [-14.631, 13.73, 14.731], [-15.026, 10.391, 14.73], [-15.42, 7.273, 14.721], [1.576, 4.789, 14.695], [-18.03, 9.226, 14.714], [0.827, 6.519, 13.113], [0.446, 3.255, 13.135], [0.041, 0.047, 13.138], [-1.793, 8.551, 13.149], [-2.221, 5.312, 13.118], [-2.602, 2.068, 13.151], [-4.422, 10.562, 13.17], [-4.831, 7.342, 13.159], [-5.241, 4.109, 13.184], [-7.45, 9.351, 13.164], [-7.852, 6.128, 13.176], [-10.107, 11.403, 13.104], [-10.495, 8.14, 13.159], [-10.896, 4.89, 13.108], [-12.735, 13.428, 13.178], [-13.149, 10.197, 13.135], [-13.555, 6.916, 13.129], [-15.759, 12.194, 13.182], [-16.181, 8.96, 13.124], [-0.338, 5.0, 10.223], [-0.743, 1.757, 10.223], [2.703, 6.216, 10.223], [-2.973, 7.027, 10.223], [-3.378, 3.784, 10.223], [0.068, 8.244, 10.223], [-5.608, 9.054, 10.223], [-6.014, 5.811, 10.223], [-6.419, 2.568, 10.223], [-8.649, 7.838, 10.223], [-9.054, 4.595, 10.223], [-11.284, 9.865, 10.223], [-11.69, 6.622, 10.223], [-8.244, 11.081, 10.223], [-13.919, 11.892, 10.223], [-14.325, 8.649, 10.223], [-10.879, 13.108, 10.223], [-16.96, 10.676, 10.223], [-17.365, 7.433, 10.223], [-1.081, 6.757, 8.66], [-1.486, 3.514, 8.66], [1.96, 7.973, 8.66], [-3.716, 8.784, 8.66], [-4.122, 5.541, 8.66], [-4.527, 2.297, 8.66], [-6.352, 10.811, 8.66], [-6.757, 7.568, 8.66], [-7.162, 4.324, 8.66], [-9.392, 9.595, 8.66], [-9.798, 6.352, 8.66], [-12.027, 11.622, 8.66], [-12.433, 8.379, 8.66], [-8.987, 12.838, 8.66], [-14.663, 13.649, 8.66], [-15.068, 10.406, 8.66], [-15.474, 7.162, 8.66], [1.554, 4.73, 8.66], [-18.109, 9.19, 8.66], [-0.338, 5.0, 7.084], [-0.743, 1.757, 7.084], [2.703, 6.216, 7.084], [-2.973, 7.027, 7.084], [-3.378, 3.784, 7.084], [0.068, 8.244, 7.084], [-5.608, 9.054, 7.084], [-6.014, 5.811, 7.084], [-6.419, 2.568, 7.084], [-8.649, 7.838, 7.084], [-9.054, 4.595, 7.084], [-11.284, 9.865, 7.084], [-11.69, 6.622, 7.084], [-8.244, 11.081, 7.084], [-13.919, 11.892, 7.084], [-14.325, 8.649, 7.084], [-10.879, 13.108, 7.084], [-16.96, 10.676, 7.084], [-17.365, 7.433, 7.084]]}}], "notes_on_the_results": {"notes": ["in the second cell, the contact's top layer has distorted, by up to 0.07 Å, as in a charge density wave that fits this cell or by the sheet's pull, while the slab's bottom was held flat, so the barriers and the step in the vacuum level include any change that this makes in the contact"]}, "run_times": ["starting structure from the learned potential PET-MAD, 2 runs (150 to 186 atoms): 79 to 83 s each on 16 vCPUs (AMD EPYC).", "r²SCAN+rVV10 relaxation in our DFT code, 2 runs (150 to 186 atoms): 537 to 3,398 s each on 60 vCPUs (AMD EPYC).", "r²SCAN+rVV10 single point in our DFT code, 2 runs (150 to 186 atoms): 217 to 363 s each on 60 vCPUs (AMD EPYC).", "r²SCAN+rVV10 single points on the whole and its two parts in our DFT code, 2 runs (150 to 186 atoms): 217 to 273 s each on 60 vCPUs (AMD EPYC).", "HSE06 run on the free sheet of BiOCl for its spin–orbit shifts, without the coupling, started from r²SCAN, in our DFT code (6 atoms): 737 s on 16 vCPUs (Intel Xeon).", "HSE06 run on the free sheet of BiOCl for its spin–orbit shifts, with the coupling, started from r²SCAN, in our DFT code (6 atoms): 1,462 s on 16 vCPUs (Intel Xeon)."]}